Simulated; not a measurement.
{"formula": "CuNb3O8", "space_group": "P2_1/c", "property": "relaxed structure and ground state", "method": {"name": "optB86b-vdW", "program": "VASP 6.6.1", "in_general": "The crystal is relaxed with density functional theory in VASP, a plane-wave PAW code, using optB86b-vdW, a nonlocal van der Waals functional, with spin. DFT starts from a learned potential's guess (PET-MAD or PET-OMat) where that lies near the starting structure, and from the starting structure too where the guess goes far. A few collinear magnetic orders are tried wherever a moment survives, and the relaxation keeps the starting symmetry unless such an order lowers it. All this is at 0 K, for perfectly ordered crystals, without zero-point energy, spin–orbit coupling or a Hubbard U. VASP gives the energies, forces and stresses, and our own optimiser moves the atoms and the cell, with the stress corrected for the finite cutoff."}, "structure": {"cell": {"a": 7.528, "b": 5.067, "c": 15.306, "beta": 107.28}, "sites": [["Cu", "4e", 0.2439, 0.2454, 0.0811], ["Nb", "4e", 0.0145, 0.7469, 0.164], ["Nb", "4e", 0.2462, 0.7509, 0.4235], ["Nb", "4e", 0.4918, 0.2397, 0.3326], ["O", "4e", 0.0049, 0.0722, 0.0984], ["O", "4e", 0.0854, 0.5795, 0.7846], ["O", "4e", 0.1474, 0.076, 0.4535], ["O", "4e", 0.2352, 0.6056, 0.1554], ["O", "4e", 0.2768, 0.0768, 0.845], ["O", "4e", 0.3516, 0.6035, 0.5385], ["O", "4e", 0.416, 0.0745, 0.2177], ["O", "4e", 0.4582, 0.5726, 0.8995]], "relaxed_in": "optB86b-vdW", "starting_structure": "a calculated one from the Materials Project", "before_relaxation": {"space_group": "P2_1/c", "cell": {"a": 7.662, "b": 5.101, "c": 15.563, "beta": 107.17}, "sites": [["Cu", "4e", 0.2339, 0.2418, 0.0778], ["Nb", "4e", 0.0171, 0.7404, 0.1649], ["Nb", "4e", 0.2486, 0.7458, 0.4241], ["Nb", "4e", 0.492, 0.2355, 0.3327], ["O", "4e", 0.0027, 0.067, 0.0993], ["O", "4e", 0.0844, 0.585, 0.784], ["O", "4e", 0.1484, 0.0722, 0.4522], ["O", "4e", 0.2338, 0.5978, 0.1534], ["O", "4e", 0.2803, 0.0804, 0.8453], ["O", "4e", 0.348, 0.5996, 0.5389], ["O", "4e", 0.4165, 0.0695, 0.2192], ["O", "4e", 0.4578, 0.5749, 0.9]]}}, "values": {"volume_Å3_per_atom": 11.61, "density_g_per_cm3": 5.6, "formation_energy_eV_per_atom": -2.508, "band_gap_eV": 0.79, "least_direct_gap_eV": 0.88, "magnetic_order": "none"}, "notes_on_the_results": {"notes": ["Relaxed CuNb₃O₈: space group P2_1/c, 48 atoms in the primitive cell, 11.61 Å³ per atom, 5.60 g/cm³", "Neighbours: Cu has 6 O at 2.08 to 2.36 Å [CuO₆ octahedron, uneven bonds, angles 77 to 103°]. Nb1 has 6 O (5 at 1.85 to 2.07 and 1 at 2.33 Å) [NbO₆ octahedron, uneven bonds, angles 76 to 104°]. Nb2 and Nb3 have 6 O at 1.86 to 2.28 Å [NbO₆ octahedron, uneven bonds, angles 76 to 106°]. O1, O3 and O7 have 2 Nb at 1.88 to 2.07 Å and 1 Cu at 2.08 to 2.28 Å. O2 and O5 have 3 Nb at 1.92 to 2.33 Å. O4 and O6 have 2 Nb (1 at 1.85 to 1.86 and 1 at 2.12 to 2.13 Å) and 1 Cu at 2.13 to 2.16 Å. O8 has 2 Nb at 1.94 and 1.96 Å (135° apart) and 1 Cu at 2.36 Å. The shortest Nb–Nb distance is 3.22 Å and Cu–Nb 3.23 Å.", "Formation energy: −2.508 eV per atom, from fcc Cu (space group Fm-3m), bcc Nb (space group Im-3m) and O₂ molecules.", "Magnetism: no moments. No lower state came from starting with parallel or opposed spins.", "Band gap (optB86b-vdW): 0.79 eV, indirect, from the zone-boundary point k = (0.5, 0.5, −0.5) to a point near k = (0, 0.26, 0). The least direct gap is 0.88 eV, at a point near k = (0, 0.35, 0). Here k is in the reciprocal axes of the conventional cell."]}, "run_times": {"this_calculation": ["The learned potential PET-MAD, first guess at the structure, which DFT may not use (48 atoms): 20 s on 4 vCPUs (Intel Xeon).", "VASP, optB86b-vdW single point, 5 runs (48 atoms): from 5.0 min (18 k-points, light settings) to 12 min (48 k-points) on 32 vCPUs, summing to 48 min.", "The learned potential PET-OMat, finite-difference Hessian to precondition DFT's relaxation (48 atoms): 18 s on 4 vCPUs (AMD EPYC).", "VASP, optB86b-vdW relaxation (48 atoms, 18 k-points, 4 steps): 21 min on 32 vCPUs (Intel Xeon).", "VASP, optB86b-vdW single point with band energies (48 atoms, 40 k-points, bands at 162 k-points): 41 min on 32 vCPUs (AMD EPYC).", "Together these used 59 vCPU-hours."]}}